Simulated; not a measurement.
{"step": "cyclo[CCHCHCHCH]* → CHCHCHCHC*", "face": "TiSi(210)", "about": "Part of a network of reactions for the thermal atomic layer deposition of TiSi on itself. The slab was cut from the crystal at rev-vdW-DF2's lattice (a = 6.520, b = 3.632, c = 4.994 Å), and is 8.2 Å thick, with its lowest 56% of atoms held and Si outermost. In rev-vdW-DF2 it had the lowest surface energy of 38 endings of 9 low-index faces that aren't polar, each in its smallest cell, at chemical potentials midway between those of the film's equilibria with its two neighbouring solids. In rev-vdW-DF2's tests of this slab with Cl, CO and an adatom, a finer k-mesh than the energies' moved an energy of adsorption by up to 0.005 eV (0.3%), a wider cell (where the site was the same) by 0.006 eV (0.4%), and more held layers by 0.03 eV (1.6%), where the percentages are of those energies' mean size.", "method": "Plane-wave PAW DFT in our DFT code. rev-vdW-DF2 made the structures and vibrations, from starts that learned potentials proposed, and r²SCAN+rVV10, optB88-vdW and RPBE are single points on those structures. optB88-vdW is close kin to rev-vdW-DF2, so their agreement shows little, and RPBE has no dispersion, so it binds large fragments too weakly. A star marks what is adsorbed. Each fragment is alone in its cell on a clean face, where a film that grows is crowded and rough. Energies are electronic, with no zero-point energy unless they say so. The slab is Ti32Si32, with its lowest 36 atoms held, in a cell of 0.97 nm² by 25 Å, with a dipole correction. Its k-mesh is 2×2 shifted for structures and 3×3 shifted for energies, which are extrapolated from a Gaussian smearing of 0.2 eV. Each energy had a search for lower electronic states. rev-vdW-DF2's also tested for a magnet, and the other methods have spin only where it found one. Wavenumbers are with the slab held still, so by the reduced mass the stretch of a bond to one of its atoms is too low, by up to about half where that atom is much the lighter. Reactants and products are each at their lowest found, and apart, from runs that aren't among those timed here. Atoms count as bonded within 1.22 times the sum of their covalent radii plus 0.1 Å, and hollows of different stacking aren't told apart.", "search": "The learned potential PET-MAD began 18 scans and 40 guesses with the bonds half made, and refined the lowest, which it also tried at 24 other places. Another learned potential climbed from 32 copies of the lowest tops. DFT tried 3 of the lowest paths, and a lower one may exist. Moves between sites and conformers are taken to be faster than the step. One calculator jumped between all these structures, which is the likely cause of any warning on its trajectory's energy.", "known_errors": ["Against 15 barriers of small molecules on Ru, Rh, Ir and NiAl, derived from measurements (three are those of functionals that match molecular beams, one of them RPBE), the mean absolute error was 0.41 eV (46% of the mean size) in rev-vdW-DF2, 0.50 (55%) in r²SCAN+rVV10, 0.35 (39%) in optB88-vdW and 0.16 (18%) in RPBE. On average rev-vdW-DF2 put the 7 from the gas 0.56 eV (77%) too low, the 5 splittings on the surface 0.29 eV (31%) too low and the 3 recombinations 0.28 eV (22%) too high. In rev-vdW-DF2, 29 differences between them of over 0.2 eV (0.87 on average) were 58% off, and 86% had the right sign. So rev-vdW-DF2 missed our pass mark (0.2 eV and 25%, with differences under 50% off and 85% right in sign). RPBE met it. Trends between faces are barely tested. No measured case had a halogen, a precursor or a large ligand, or was on Mo or a silicide.", "A random 162 steps were searched again on PET-MAD alone, about three times as hard and from another seed. In rev-vdW-DF2 its top was over 0.1 eV lower (about 14% of a typical barrier) in 24, and that much higher in 11. Only 10 of the lower ones were converged saddles that lead to the products, and those were at most 0.5 eV lower.", "As a test of the program alone, VASP made r²SCAN+rVV10 single points on the same structures for 1099 steps of smaller fragments without spin. Its barriers differed from our DFT code's by a mean 0.004 eV (0.6% of their mean size), and by at most 0.03."], "outcome": "The top is a saddle that was converged on DFT's forces, with a negative curvature along its mode. DFT relaxations from its two sides gave the structures before and after it. Those could stop at 0.05 eV/Å, so either may be a shelf and no true minimum.", "top_above_the_reactants_eV": {"rev-vdW-DF2": 1.72, "r²SCAN+rVV10": 1.78, "optB88-vdW": 1.73, "RPBE": 1.82, "range": "0.10 eV, 6% of their mean size (0.06 eV without RPBE)"}, "reaction_energy_eV": {"rev-vdW-DF2": 0.34, "r²SCAN+rVV10": 0.31, "optB88-vdW": 0.35, "RPBE": 0.53, "range": "0.22 eV, 58% of their mean size (0.04 eV without RPBE)", "signs": "agree"}, "rates": {"about": "By transition-state theory, at kT/h over the highest in free energy of the top and the two sides, with no tunnelling, diffusion or count of equivalent paths. Where two fragments meet, a constant is per site, and is to be multiplied by both coverages. The adsorbate's atoms vibrate harmonically on a rigid slab, with imaginary modes and those under 50 cm⁻¹ raised to that, which understates the entropy of what is loosely bound.", "°C": [200, 300, 400], "forward": {"rev-vdW-DF2_zero_point_change_to_the_top_eV": -0.12, "rev-vdW-DF2_prefactor_over_the_top_at_300_°C_per_s": "1.3e+13", "log10_rate_constant_per_s": {"rev-vdW-DF2": [-4.0, -0.9, 1.2], "r²SCAN+rVV10": [-4.6, -1.4, 0.8], "optB88-vdW": [-4.0, -1.0, 1.2], "RPBE": [-5.0, -1.8, 0.5], "range": [1.0, 0.9, 0.7], "range_without_RPBE": [0.6, 0.5, 0.4]}}, "backward": {"rev-vdW-DF2_zero_point_change_to_the_top_eV": -0.02, "rev-vdW-DF2_prefactor_over_the_top_at_300_°C_per_s": "1.2e+13", "log10_rate_constant_per_s": {"rev-vdW-DF2": [-1.5, 1.1, 2.9], "r²SCAN+rVV10": [-2.4, 0.3, 2.2], "optB88-vdW": [-1.4, 1.2, 3.0], "RPBE": [-0.5, 1.9, 3.6], "range": [1.9, 1.6, 1.4], "range_without_RPBE": [1.0, 0.9, 0.8]}}}, "in_rev-vdW-DF2": {"apart": {"cyclo[CCHCHCHCH]*": "C to 1 Si and 1 Ti; C to 1 Ti (×4)", "CHCHCHCHC*": "C to 1 Si and 2 Ti (×2); C to 1 Ti (×2)"}, "along_the_path": {"before": {"eV_against_the_top_on_the_structures_mesh": -0.33, "parting_C1–C2_Å": 1.54, "bonded": "C to 1 Si and 1 Ti; C to 1 Si; C to 1 Ti (×2)"}, "top": {"eV_against_the_top_on_the_structures_mesh": 0.0, "parting_C1–C2_Å": 2.02, "bonded": "C to 1 Si and 2 Ti; C to 1 Si and 1 Ti; C to 1 Ti (×2)"}, "after": {"eV_against_the_top_on_the_structures_mesh": -1.4, "parting_C1–C2_Å": 3.08, "bonded": "C to 1 Si and 2 Ti (×2); C to 1 Ti (×2)"}}, "at_the_top": {"bonds_to_the_slab_Å": {"C1–Si(s)": [1.94], "C1–Ti(s)": [2.17, 2.52], "C2–Si(s)": [1.9], "C2–Ti(s)": [2.49], "C4–Ti(s)": [2.29], "C8–Ti(s)": [2.4]}, "own_bonds_Å": {"C2–H3": 1.1, "C2–C4": 1.44, "C4–H5": 1.09, "C4–C6": 1.42, "C6–H7": 1.09, "C1–C8": 1.43, "C6–C8": 1.41, "C8–H9": 1.09}, "bader_charge_e": -1.84, "bader_charges_e": {"C1": -0.92, "C2": -0.73, "H3": 0.06, "C4": -0.2, "H5": 0.06, "C6": -0.06, "H7": 0.05, "C8": -0.15, "H9": 0.05}, "work_function_eV": {"clean": 4.59, "with_it": 4.25}, "d_band_centre_of_the_bonded_atoms_when_clean_eV": 1.03, "largest_move_of_a_slab_atom_Å": 0.33, "wavenumbers_cm-1": "393i 118 174 221 227 384 433 545 570 589 675 713 750 801 873 994 1025 1060 1121 1148 1302 1361 1383 3004 3061 3081 3095", "structure_Å": "C1 0.00 0.00 1.11; C2 -1.83 0.79 1.41; H3 -1.88 1.77 1.91; C4 -2.53 -0.36 1.92; H5 -3.42 -0.27 2.56; C6 -1.71 -1.51 1.95; H7 -2.07 -2.47 2.34; C8 -0.35 -1.28 1.64; H9 0.42 -1.97 1.99; Ti(s) -0.46 -1.67 -0.72; Ti(s) 1.50 0.75 -0.26; Si(s) -1.07 0.76 -0.32; Ti(s) -3.32 -0.34 -0.24"}}, "run_times": ["a search for a fragment's poses with the learned potential PET-MAD (73 atoms): 444 s on 16 vCPUs (AMD EPYC).", "a search for a step's saddles with the learned potential PET-MAD (73 atoms): 1,061 s on 16 vCPUs (Intel Xeon).", "rev-vdW-DF2 search for a saddle and its ends in our DFT code, with the learned potential PET-MAD choosing the steps (73 atoms): 1,110 s on 16 vCPUs (Intel Xeon).", "rev-vdW-DF2 relaxation of a slab in our DFT code (64 atoms): 52 s on 16 vCPUs (Intel Xeon).", "rev-vdW-DF2 single point on a slab in our DFT code, with a search for lower electronic states, 3 runs (64 to 73 atoms): 60 to 227 s each on 16 vCPUs (AMD EPYC, Intel Xeon).", "r²SCAN+rVV10 single point on a slab in our DFT code, with a search for lower electronic states, 2 runs (64 to 73 atoms): 154 to 346 s each on 16 vCPUs (AMD EPYC, Intel Xeon).", "optB88-vdW single point on a slab in our DFT code, with a search for lower electronic states, 2 runs (64 to 73 atoms): 41 to 72 s each on 16 vCPUs (AMD EPYC, Intel Xeon).", "RPBE single point on a slab in our DFT code, with a search for lower electronic states, 2 runs (64 to 73 atoms): 32 s each on 16 vCPUs (AMD EPYC, Intel Xeon).", "searches for saddles and their ends with a learned potential, and not DFT (73 atoms): 28 s on one shared H100.", "rev-vdW-DF2 force constants of an adsorbate by finite differences in our DFT code, 2 runs (73 atoms): 349 to 749 s each on 16 vCPUs (AMD EPYC, Intel Xeon)."]}